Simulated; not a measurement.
{"formula": "Na3Fe(CO3)(PO4)", "space_group": "P2_1/m", "property": "dielectric response", "method": {"name": "r²SCAN+U (U = 2.5 eV on Fe) finite displacements for the vibrations and the Born charges, by forces and Berry phases, and HSE06 perturbation theory for the electronic permittivity, at 0 K, in its magnetic order and averaged over that order's domains", "program": "dft", "known_error": "In our tests of this method on magnetic insulators in which HSE06 gave a value, most of them with a U, the electronic permittivity was typically 5% from the measured one (12 crystals, whose mean errors reached 10%), and the static one typically 7% (15, many measured at room temperature, whose mean errors reached 21%)."}, "notes": ["Perturbation theory here doesn't take r²SCAN with spin, so the electronic permittivity is HSE06's, on the same structure.", "The indices and the reflectance, at normal incidence, hold well below the gap and above the vibrations, and the polarisability is by Clausius and Mossotti's relation. A single permittivity is a mean over directions, and the single index and the reflectance follow from the mean electronic permittivity. The principal indices are listed lowest first, and the birefringence is their spread.", "Tensors have x along a and y in the plane of a and b, and a Born tensor is that of the atom at its site's listed position, with a row for each direction of the field. An element's sites are numbered in the structure's order.", "The listed frequencies are harmonic, at Γ and transverse, with each degenerate set given once. Stability away from Γ wasn't calculated.", "The remaining notes are on the crystal's structure and ground state.", "In our tests on oxides, the gap in r²SCAN with a U missed measured ones by 0.5 eV on average, and was about as often too wide as too narrow.", "r²SCAN+U can choose the wrong magnetic order, or give one to a crystal that really has none."], "values": {"static_permittivity": 7.05, "electronic_permittivity": 2.48, "ionic_permittivity": 4.57, "refractive_index": 1.57, "principal_refractive_indices": [1.547, 1.576, 1.6], "birefringence": 0.053, "reflectance_below_the_gap": 0.05, "electronic_polarisability_Å3_per_formula_unit": 11.9, "static_permittivity_tensor": [[7.72, 0, 0.66], [0, 7.37, 0], [0.66, 0, 6.06]], "electronic_permittivity_tensor": [[2.48, 0, 0], [0, 2.39, 0], [0, 0, 2.56]], "born_charges_e": [{"site": "Na1", "mean": 1.08, "tensor": [[1.09, 0, -0.01], [0, 1.02, 0], [0, 0, 1.13]]}, {"site": "Na2", "mean": 1.12, "tensor": [[1.19, 0.03, 0.03], [0, 1.04, 0.02], [-0.02, -0.03, 1.12]]}, {"site": "Fe", "mean": 2.29, "tensor": [[1.81, 0, -0.1], [0, 2.71, 0], [0.14, 0, 2.35]]}, {"site": "C", "mean": 2.0, "tensor": [[2.55, 0, 0.03], [0, 0.24, 0], [0.05, 0, 3.22]]}, {"site": "P", "mean": 3.36, "tensor": [[3.29, 0, 0.22], [0, 3.64, 0], [-0.28, 0, 3.16]]}, {"site": "O1", "mean": -1.65, "tensor": [[-1.87, 0, -0.7], [0, -1.19, 0], [-0.5, 0, -1.9]]}, {"site": "O2", "mean": -1.42, "tensor": [[-1.78, 0, 0.41], [0, -0.76, 0], [0.4, 0, -1.71]]}, {"site": "O3", "mean": -1.61, "tensor": [[-2.23, 0, 0.35], [0, -1.18, 0], [0.4, 0, -1.44]]}, {"site": "O4", "mean": -1.43, "tensor": [[-1.01, 0, -0.09], [0, -0.73, 0], [-0.08, 0, -2.54]]}, {"site": "O5", "mean": -1.42, "tensor": [[-1.87, 0, -0.36], [0, -0.74, 0], [-0.43, 0, -1.64]]}, {"site": "O6", "mean": -1.72, "tensor": [[-1.17, -0.2, 0.1], [-0.23, -2.54, 0.43], [0.17, 0.45, -1.44]]}], "infrared_active_frequencies_cm-1": [98, 115, 127, 137, 143, 155, 163, 164, 193, 199, 199, 214, 215, 227, 227, 239, 269, 279, 292, 298, 312, 400, 472, 539, 562, 617, 688, 716, 857, 948, 995, 1022, 1084, 1103, 1414, 1533], "permittivity_that_each_adds": [0.48, 0.0, 0.16, 0.09, 0.04, 0.04, 0.14, 1.37, 0.03, 0.0, 0.25, 0.1, 0.01, 0.0, 0.21, 0.08, 0.08, 0.13, 0.47, 0.06, 0.28, 0.01, 0.02, 0.04, 0.03, 0.04, 0.0, 0.01, 0.01, 0.0, 0.12, 0.08, 0.0, 0.09, 0.05, 0.05], "other_optical_frequencies_cm-1": [69, 91, 98, 104, 114, 124, 135, 141, 154, 160, 160, 169, 186, 188, 208, 217, 225, 225, 263, 266, 272, 285, 303, 317, 406, 465, 564, 567, 620, 691, 721, 863, 952, 1001, 1010, 1055, 1085, 1429, 1468], "highest_polar_longitudinal_frequency_cm-1": 1588}, "structure": {"cell": {"a": 5.137, "b": 6.559, "c": 8.983, "beta": 89.43}, "sites": [["Na", "2e", 0.2337, 0.25, 0.4179], ["Na", "4f", 0.2499, 0.5007, 0.7626], ["Fe", "2e", 0.7803, 0.25, 0.853], ["C", "2e", 0.7266, 0.25, 0.5585], ["P", "2e", 0.3001, 0.25, 0.0874], ["O", "2e", 0.1659, 0.25, 0.9361], ["O", "2e", 0.5172, 0.25, 0.6388], ["O", "2e", 0.5987, 0.25, 0.0644], ["O", "2e", 0.7144, 0.25, 0.4159], ["O", "2e", 0.9499, 0.25, 0.6234], ["O", "4f", 0.222, 0.0621, 0.1825]], "relaxed_in": "r²SCAN+U (U = 2.5 eV on Fe)", "starting_structure": "a measured one from the Crystallography Open Database"}, "ground_state": {"method": "r²SCAN+U", "program": "dft", "energy_above_hull_meV_per_atom": 0, "magnetic_order": "antiferromagnetic"}, "notes_on_the_results": {"notes": ["Of the 4.57 that the ions add to the mean permittivity, 1.37 comes from the vibration at 164 cm⁻¹ (kinetic energy 60% Na and 34% O), 0.48 from that at 98 cm⁻¹ (81% Na and 14% O) and 0.47 from that at 292 cm⁻¹ (56% Na, 27% O and 11% Fe). The polar vibrations' mean frequency, weighted by what each adds and taken over inverse squares, is 173 cm⁻¹.", "The lowest optical vibration's kinetic energy is 68% Na and 25% O, and the highest one's 71% C and 28% O.", "The structure's symmetry forbids piezoelectricity.", "For comparison, the crystal was relaxed again and calculated wholly in PBEsol, with a U of 3.5 eV on Fe. Its volume there is 0.9% larger. Its gap on the k-mesh is then 3.24 eV. That gives a mean electronic permittivity of 2.69 and a static one of 7.71, with the lowest vibration at 68 cm⁻¹. That relaxation, and any run in PBEsol with phonons or Berry phases, count in this record's times, but not in its values."]}, "run_times": {"this_property": ["r²SCAN+U finite-difference Γ-point phonons with their ground state (52 atoms, 16 k-points, spin-polarised): 70 min on 16 vCPUs (AMD EPYC).", "r²SCAN+U single point with Berry-phase polarisation, 79 runs (52 atoms, 3×3×3 k-mesh, spin-polarised): 32 s to 1.8 min each on 16 vCPUs, summing to 1.8 h.", "HSE06 single point (52 atoms, 8 k-points, spin-polarised): 18 min on 16 vCPUs (AMD EPYC).", "HSE06 DFPT permittivity and Born charges with their ground state (52 atoms, 8 k-points, further k-points of its own for the field's response, spin-polarised): 19 min on 32 vCPUs (AMD EPYC).", "PBEsol+U single point, 3 runs (52 atoms, spin-polarised): from 16 s (16 k-points) to 62 s (75 k-points) on 16 vCPUs (AMD EPYC), summing to 1.7 min.", "PBEsol+U search for the lowest filling of the orbitals (52 atoms, 8 k-points, spin-polarised, light settings): 59 s on 16 vCPUs (AMD EPYC).", "PBEsol+U relaxation (52 atoms, 16 k-points, spin-polarised, 6 steps): 29 s on 16 vCPUs (AMD EPYC).", "PBEsol+U single point with band energies, 2 runs (52 atoms, 75 k-points, spin-polarised): 80 s (bands at 34 k-points) and 1.7 min (bands at 81 k-points) on 16 vCPUs (AMD EPYC).", "PBEsol+U DFPT Γ-point phonons, permittivity and Born charges with their ground state (52 atoms, 16 k-points, spin-polarised): 4.5 h on 16 vCPUs (AMD EPYC).", "Together these used 136 vCPU-hours."]}}